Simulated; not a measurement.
{"formula": "Ti3VPt12", "space_group": "P4/mmm", "property": "plasma frequency and Fermi velocity", "method": {"name": "r²SCAN", "program": "The DFT code and BoltzTraP2 26.3.1", "known_error": "In our tests on 28 metals, its plasma frequencies missed the measured ones by 13% in the median and were mostly too high, most of all in the magnets Fe and FeSn, at 1.7 and 2.6 times the measured."}, "notes": ["BoltzTraP2 interpolated the bands from 588 irreducible k-points. The sums over the Fermi surface are at 300 K, without spin–orbit coupling. The plasma frequency is Drude's, unscreened. All electrons are taken to have one mean free path λ, which isn't calculated. Correlations that make electrons heavier are left out.", "These are the figures of the magnetic order that is given, and can change much with that order.", "The remaining notes are on the crystal's structure and ground state.", "r²SCAN can give a metal moments that are too large, or that the real one lacks, and can choose the wrong order."], "caution": "The crystal's structure or ground state is in some doubt; see the notes after the results.", "values": {"plasma_frequency_eV": 2.65, "rms_fermi_velocity_1e5_m_per_s": 3.31, "resistivity_times_mean_free_path_1e-16_ohm_m2": 27.1, "lowest_plasma_frequency_eV": 2.29, "highest_plasma_frequency_eV": 2.81, "resistivity_times_mean_free_path_along_best_axis_1e-16_ohm_m2": 24.5, "resistivity_times_mean_free_path_along_worst_axis_1e-16_ohm_m2": 34.4, "spin_polarisation_of_current_percent": 1}, "structure": {"cell": {"a": 3.917, "c": 15.672}, "sites": [["Ti", "1a", 0, 0, 0], ["Ti", "2g", 0, 0, 0.2523], ["V", "1b", 0, 0, 0.5], ["Pt", "1c", 0.5, 0.5, 0], ["Pt", "1d", 0.5, 0.5, 0.5], ["Pt", "2h", 0.5, 0.5, 0.2494], ["Pt", "4i", 0, 0.5, 0.1246], ["Pt", "4i", 0, 0.5, 0.3739]], "relaxed_in": "r²SCAN", "starting_structure": "a calculated one from the Alexandria database"}, "ground_state": {"method": "r²SCAN", "program": "dft", "energy_above_hull_meV_per_atom": 0, "magnetic_order": "ferromagnetic", "kind_of_order_is_decided_in_this_method": false}, "notes_on_the_results": {"notes": ["The plasma frequency is 2.81 eV in the ab plane and 2.29 along c, with a root mean square of 2.65.", "The resistivity times λ is 24.5 × 10⁻¹⁶ Ω m² in the ab plane and 34.4 along c, with a harmonic mean of 27.1.", "The mean plasma frequency is 1.88 eV for the majority spin and 1.86 eV for the minority spin, which add in squares. In these sums the two spins have 0.25 and 0.12 states per eV and atom, with root-mean-square velocities of 2.88 and 4.02 × 10⁵ m/s. With one relaxation time, the current's spin polarisation is 1%, in favour of the majority spin.", "The remaining notes are on the crystal's structure and ground state.", "The magnetic order is undecided, since the lowest states are too close to rank with confidence."]}, "run_times": {"this_property": ["r²SCAN single point with band energies, 11 runs (16 atoms, 1,152 k-points, spin-polarised): from 57 s (bands at 44 k-points) to 2.4 min (bands at 294 k-points) on 16 vCPUs (Intel Xeon), summing to 20 min.", "BoltzTraP2, band interpolation and Boltzmann transport, 4 runs (16 atoms): from 4 s (29 bands, 44 irreducible k-points) to 10 s (31 bands, 588 irreducible k-points) on 4 vCPUs (AMD EPYC), summing to 26 s.", "Together these used 5.2 vCPU-hours."]}}